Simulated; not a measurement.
{"formula": "Ag2ZnIn2S5", "space_group": "Cm", "property": "point defect", "of": {"defect": "Al on Zn's site"}, "method": {"name": "HSE06 supercell at one k-point, with the atoms held where r²SCAN left them after a search in PBEsol, and corrected for its size", "program": "VASP 6.6.1, with our DFT code for the band gap and the permittivities, and pydefect 0.10.1 for the correction", "known_error": "Twenty donors' levels were 0.13 eV from measured ones on average, but the eight deeper than 0.1 eV were 0.3 off and the worst 1.2."}, "notes": ["Charges from +1 to −1 were calculated, in a supercell of 50 atoms whose images lie 9.9 Å apart. There, at one mean-value k-point, away from Γ, VASP relaxed eleven defect structures with PBEsol, and then, with r²SCAN, the best at each charge that the defect held. A relaxation stops, often at its first step in the second functional, once it is predicted to gain under 4 meV more in the first or 8 meV in the second, and that gain is counted. One that runs out of steps may have up to 50 meV left. The size correction (after Kumagai and Oba) uses a static permittivity of 9.2 to 10.2 by axis.", "Only the nearest neighbours are listed, so longer bonds may be left out.", "A shallow level's depth isn't the hybrid's own, since the model takes its mass and permittivity from the study in r²SCAN.", "The remaining notes are on the crystal's structure and ground state.", "r²SCAN puts Cu's and Ag's filled d levels too high, so such a compound's gap is typically 0.6 to 1.1 eV too narrow, and can close."], "values": {"host_band_gap_eV": 1.24, "stable_charges": [1, 0], "transition_levels": [{"charges": "+1/0", "above_valence_band_eV": 1.22, "below_conduction_band_eV": 0.02, "kind": "shallow donor"}]}, "structure": {"cell": {"a": 20.972, "b": 3.984, "c": 5.849, "beta": 106.12}, "sites": [["Ag", "2a", 0, 0, 0], ["Ag", "2a", 0.2118, 0, 0.206], ["Zn", "2a", 0.4117, 0, 0.4127], ["In", "2a", 0.6032, 0, 0.6118], ["In", "2a", 0.8092, 0, 0.8003], ["S", "2a", 0.1066, 0, 0.8678], ["S", "2a", 0.3167, 0, 0.067], ["S", "2a", 0.5033, 0, 0.2746], ["S", "2a", 0.7061, 0, 0.4747], ["S", "2a", 0.903, 0, 0.6209]], "relaxed_in": "r²SCAN", "starting_structure": "a calculated one, made by putting other elements into a structure from the Materials Project or the Crystallography Open Database and relaxing it with the learned potential PET-OMat"}, "ground_state": {"method": "r²SCAN", "program": "our DFT code", "energy_above_hull_meV_per_atom": 21, "magnetic_order": "none"}, "notes_on_the_results": {"notes": ["VASP then ran HSE06 on two of the defect's structures and on the perfect cell, with the atoms held. Those are the states that were stable in r²SCAN or might become so, and the hybrid hasn't tested any other charge. The valence-band top is the perfect cell's highest level, moved by r²SCAN's step from its k-point to the true top, and the gap of 1.2 eV is HSE06's by our DFT code.", "As the Fermi level rises through the gap, the defect's charge goes from +1 to 0. (+1/0) is shallow: no deeper state of its electron was found, and a hydrogen-like model with a calculated band mass of 0.16 free-electron masses binds it by roughly 0.023 eV. No negative state was found to be stable in the gap.", "Counting from the valence-band top, the study from r²SCAN's energies, in the same gap, has (+1/0) shallow, about 0.023 eV from the conduction-band bottom by a hydrogen-like model.", "At a charge of +1, it has 4 S at 2.22 to 2.32 Å, where Zn had 4 S at 2.28 to 2.41 Å.", "At a charge of −1 the extra electrons spread widely from each of the search's usual starting structures that settled in PBEsol, whose conduction band lies too low. So four distorted starting structures were relaxed again at a k-point where that band lies 0.42 eV higher. The lowest structure that kept those electrons localised was relaxed in r²SCAN at the usual k-point, and kept them there too."]}, "run_times": {"this_property": ["Our DFT code, r²SCAN single point (10 atoms, 40 k-points): 11 s on 4 vCPUs (Intel Xeon Platinum 8259CL).", "Our DFT code, HSE06 single point (10 atoms, 100 k-points): 4.2 min on 16 vCPUs (AMD EPYC).", "Our DFT code, r²SCAN single point with band energies (10 atoms, 100 k-points, bands at 4 k-points): 17 s on 4 vCPUs (AMD EPYC).", "Our DFT code, r²SCAN DFPT Γ-point phonons, permittivity and Born charges with their ground state (10 atoms, 160 k-points, further k-points of its own for the field's response): 12 min on 4 vCPUs (Intel Xeon Platinum 8124M).", "pydefect, finite-size charge corrections, 16 runs: 2 to 3 s each on 4 vCPUs, summing to 44 s.", "Its runs, timed or not, include those on the perfect crystal, and the semilocal search for the defect's structures."]}}